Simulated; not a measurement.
{"material": "Ga on AlGaN₂(0001)", "family": "contacts to nitride semiconductors", "design": {"semiconductor": "AlGaN2", "face": "(0001)", "contact": "Ga"}, "name": "Ga on AlGaN₂(0001)", "semiconductor": "AlGaN2", "semiconductor_face": "(0001)", "contact": "Ga", "contact_structure": "α-gallium", "contact_space_group": "Cmce", "spin": "none, so any magnetic order is left out", "terminating_element": null, "segregated_element": null, "method": "Periodic cells of alternating semiconductor and contact, each with two interfaces and its own orientation of the contact, which takes the strain. The learned potential PET-MAD chose each cell's endings and arrangement. Our DFT code then relaxed all but the semiconductor's middle in r²SCAN (with that build's own PAW datasets, at 510 eV). That build's own runs of the bulk crystals set its energies and levels against tables of the crystals' lattices, energies of formation and HSE06 band edges. Those tables and the comparison with measurements were made beforehand, with older builds of our DFT code. A barrier joins r²SCAN's Fermi level to the bulk's HSE06 band edges through the electrostatic potential in that middle, with spin–orbit coupling in the valence edge. It is the named face's, and the interface energy is the mean of that face's and the opposite one's. The interface energy is against the bulk semiconductor and the strained contact, whose strain energy is the learned potential's, at the chemical potentials given, which are in the middle of any range that is left free, and against the pure element for any added atoms. That with no reservoir has each cell at the potentials that favour it least, of those that the two crystals allow with the difference between the two mixed elements held as given. A relaxation has settled once its forces are under 0.12 eV/Å and the next step promises under 0.03 eV, or once they are under 0.35 eV/Å and two steps have gained under 0.03 eV.", "check_against_measurements": {"summary": "This method failed its comparison with measurements on such contacts. Against published electron barriers of 13 contacts on GaN and AlN, it was 1.16 eV off (root mean square), though studies of n-type and p-type layers differ by more than that among themselves. Within one study, the difference between two contacts was 1.00 eV off, which is worse than the 0.42 eV of predicting none. AlGaN₂, BN, most compounds and interface energies are unchecked. That comparison came before the search was made to favour stoichiometric faces, and a rerun of most of its cases was still worse than predicting none. The calculated gaps of GaN and AlN are 3.15 and 5.61 eV, against a measured 3.43 (Liu et al., MRS Proceedings) and 6.02 (Physical Review B 82, 075208, 2010). So these values are this method's, and aren't known to be a real contact's.", "properties": {}}, "notes": ["with one cell, the barrier is that of the arrangement found, and another search could give a different one", "across this face the ordered alloy is a stack of pure planes, and each face is tried with only three of its four endings, so which parent compound's layer the contact meets, and a surplus of up to a plane, needn't be a preference", "on this polar face the barrier is rough, as the potential's slope in the semiconductor's middle is followed in a straight line to the face", "every interface is clean and at 0 K; the search lets the outer 3 to 4 Å of each crystal mix, which for a reactive metal can take up most or all of the contact, as that may be only 11 Å thick", "the search is short and can miss the lowest arrangement, and the barriers have no image lowering or band bending", "the k-mesh is shifted to leave out the zone's centre, so states at a band's very edge aren't sampled; a negative barrier means that the Fermi level lies in the band, and its size is rough", "VASP supplied the band edges' small steps from the k-mesh to the true extrema, and the spin–orbit shift", "the two mixed elements' chemical potentials differ as the energies of formation of AlN and GaN do, or as nearly as the contact allows", "in choosing the cells, any more or less N than a stoichiometric face has was priced at whichever end of the semiconductor's range of chemical potentials favours it least", "AlGaN₂ is an ordered crystal, which stands for the alloy with equal parts", "the search could add or remove outer atoms, so the element that meets the contact needn't be the one that usually ends this face"], "caution": "Some of these results are doubtful; see the notes after them.", "electron_barrier_eV": 1.66, "hole_barrier_eV": 2.52, "hse06_band_gap_eV": 4.18, "interface_energy_J_per_m2": 0.98, "interface_energy_with_no_reservoir_J_per_m2": 0.98, "values_are": "means over the cells", "cells_without_a_result": 0, "barrier_standard_error_eV": 0.27, "barrier_standard_error_is": "from the 0.27 eV by which such a contact's cells usually scatter", "chemical_potentials_against_the_elements_eV": {"Al": -1.96, "Ga": 0.0, "N": -1.29}, "cells": [{"contact_face": "(001)", "contact_strains_percent": [-5.1, -6.9], "area_angstrom2": 60.0, "formula": "Al28Ga88N63", "electron_barrier_eV": 1.66, "hole_barrier_eV": 2.52, "interface_energy_J_per_m2": 0.98, "rough_electron_barrier_at_the_opposite_face_eV": 2.0, "k_mesh": [4, 4, 1], "largest_force_eV_per_angstrom": 0.096, "relaxation_settled": true, "thickest_mixed_layer_angstrom": 0.0, "contact_atoms": 53, "contact_atoms_over_3.6_angstrom_from_the_semiconductors": 40, "structure_from_the_learned_potential": {"lattice_angstrom": [[-1.573, 8.172, 0.0], [-6.291, -5.448, 0.0], [1.174, 1.315, 40.457]], "species": ["Ga", "Ga", "Ga", "Ga", "Ga", "Ga", "Ga", "Ga", "Ga", "Ga", "Ga", "Ga", "Ga", "Ga", "Ga", "Ga", "N", "N", "N", "N", "N", "N", "N", "Ga", "Ga", "Ga", "Ga", "Ga", "Ga", "Ga", "N", "N", "N", "N", "N", "N", "N", "Al", "Al", "Al", "Al", "Al", "Al", "Al", "N", "N", "N", "N", "N", "N", "N", "Ga", "Ga", "Ga", "Ga", "Ga", "Ga", "Ga", "N", "N", "N", "N", "N", "N", "N", "Al", "Al", "Al", "Al", "Al", "Al", "Al", "N", "N", "N", "N", "N", "N", "N", "Ga", "Ga", "Ga", "Ga", "Ga", "Ga", "Ga", "N", "N", "N", "N", "N", "N", "N", "Al", "Al", "Al", "Al", "Al", "Al", "Al", "N", "N", "N", "N", "N", "N", "N", "Ga", "Ga", "Ga", "Ga", "Ga", "Ga", "Ga", "N", "N", "N", "N", "N", "N", "N", "Al", "Al", "Al", "Al", "Al", "Al", "Al", "N", "N", "N", "N", "N", "N", "N", "Ga", "Ga", "Ga", "Ga", "Ga", "Ga", "Ga", "Ga", "Ga", "Ga", "Ga", "Ga", "Ga", "Ga", "Ga", "Ga", "Ga", "Ga", "Ga", "Ga", "Ga", "Ga", "Ga", "Ga", "Ga", "Ga", "Ga", "Ga", "Ga", "Ga", "Ga", "Ga", "Ga", "Ga", "Ga", "Ga", "Ga", "Ga", "Ga", "Ga", "Ga", "Ga", "Ga", "Ga"], "cartesian_positions_angstrom": [[-3.904, 1.648, -16.32], [-7.162, 3.12, -15.764], [-3.502, 5.296, -15.935], [-1.252, 3.775, -16.43], [-5.596, -0.303, -15.671], [-4.465, -2.697, -15.256], [-3.558, 1.623, -13.895], [-2.352, 4.086, -13.974], [-6.372, 1.597, -13.951], [-4.9, 3.229, -12.485], [-6.167, -0.476, -12.523], [-1.171, 2.454, -12.487], [-0.22, 0.071, -12.47], [-4.655, -2.694, -12.449], [-3.13, -0.29, -12.447], [-3.358, 5.718, -12.42], [-4.727, 2.77, -10.566], [-6.286, -0.034, -10.584], [-1.553, 2.707, -10.558], [-0.007, -0.01, -10.505], [-3.15, -0.006, -10.498], [-3.152, 5.465, -10.484], [-4.72, -2.72, -10.453], [-6.283, 1.795, -9.924], [-3.155, 1.831, -9.922], [-1.575, 4.529, -9.892], [-6.284, -3.644, -9.816], [-4.718, 4.553, -9.804], [-4.724, -0.904, -9.821], [-1.573, -0.898, -9.804], [-6.286, 1.808, -7.942], [-3.15, 1.823, -7.941], [-1.573, 4.535, -7.925], [-6.289, -3.635, -7.878], [-4.714, 4.54, -7.872], [-4.717, -0.902, -7.88], [-1.571, -0.906, -7.871], [-1.58, 2.723, -7.324], [-4.72, 2.715, -7.325], [-6.297, 0.002, -7.324], [-3.145, 0.015, -7.314], [-7.851, 2.718, -7.312], [-3.137, 5.445, -7.305], [-4.717, -2.721, -7.298], [-4.719, -2.721, -5.419], [-6.293, 0.002, -5.437], [-3.146, 0.007, -5.43], [-4.72, 2.718, -5.436], [0.005, -0.001, -5.428], [-1.576, 2.726, -5.437], [-3.143, 5.447, -5.422], [-6.294, -3.631, -4.757], [-1.57, 4.54, -4.755], [-4.719, -0.902, -4.756], [-6.29, 1.814, -4.754], [-1.573, -0.905, -4.757], [-3.146, 1.82, -4.754], [-4.718, 4.536, -4.757], [-6.291, -3.632, -2.798], [-1.573, 4.54, -2.798], [-4.718, -0.908, -2.798], [-6.291, 1.816, -2.798], [-1.573, -0.908, -2.798], [-3.145, 1.816, -2.798], [-4.718, 4.54, -2.798], [-4.718, -2.724, -2.226], [-6.291, -0.0, -2.226], [-3.145, -0.0, -2.226], [-4.718, 2.724, -2.226], [0.0, 0.0, -2.226], [-1.573, 2.724, -2.226], [-3.145, 5.448, -2.226], [-4.718, -2.724, -0.334], [-6.291, -0.0, -0.334], [-3.145, -0.0, -0.334], [-4.718, 2.724, -0.334], [0.0, 0.0, -0.334], [-1.573, 2.724, -0.334], [-3.145, 5.448, -0.334], [-6.291, -3.632, 0.334], [-1.573, 4.54, 0.334], [-4.718, -0.908, 0.334], [-6.291, 1.816, 0.334], [-1.573, -0.908, 0.334], [-3.145, 1.816, 0.334], [-4.718, 4.54, 0.334], [-6.291, -3.632, 2.3], [-1.573, 4.54, 2.3], [-4.718, -0.908, 2.3], [-6.291, 1.816, 2.3], [-1.573, -0.908, 2.3], [-3.145, 1.816, 2.3], [-4.718, 4.54, 2.3], [-4.718, -2.724, 2.872], [-6.291, -0.0, 2.872], [-3.145, -0.0, 2.872], [-4.718, 2.724, 2.872], [0.0, 0.0, 2.872], [-1.573, 2.724, 2.872], [-3.145, 5.448, 2.872], [-4.717, -2.723, 4.768], [-6.295, -0.001, 4.767], [-3.148, -0.001, 4.781], [-4.718, 2.721, 4.781], [-0.002, -0.002, 4.768], [-1.575, 2.72, 4.78], [-3.146, 5.446, 4.768], [-6.285, -3.636, 5.418], [-1.574, 4.543, 5.42], [-4.727, -0.911, 5.418], [-6.298, 1.813, 5.42], [-1.57, -0.913, 5.42], [-3.146, 1.815, 5.428], [-4.718, 4.545, 5.42], [-6.301, 1.82, 7.395], [-1.572, -0.918, 7.394], [-1.567, 4.55, 7.393], [-4.728, -0.915, 7.389], [-4.717, 4.55, 7.396], [-6.284, -3.637, 7.39], [-3.146, 1.814, 7.45], [-1.54, 2.745, 7.927], [-1.583, 8.171, 7.962], [-4.719, -2.724, 7.966], [-3.149, -0.041, 7.929], [-4.751, 2.744, 7.93], [-6.288, 0.008, 7.964], [-3.139, 5.443, 7.968], [-1.593, 8.171, 9.86], [-4.722, -2.723, 9.872], [-3.14, -0.028, 9.857], [-1.553, 2.74, 9.852], [-4.746, 2.741, 9.866], [-6.289, 0.015, 9.865], [-3.138, 5.43, 9.879], [-3.147, 1.815, 10.113], [-6.291, -3.643, 10.572], [-4.733, -0.903, 10.579], [-1.562, -0.922, 10.576], [-4.721, 4.557, 10.564], [-6.317, 1.816, 10.573], [-1.557, 4.55, 10.582], [-6.407, 2.269, 13.018], [-4.649, -1.111, 13.083], [-1.038, 4.351, 13.036], [-1.97, -1.285, 13.027], [-4.969, 4.593, 13.134], [-6.15, -3.518, 13.079], [-3.179, 0.17, 14.95], [-4.401, 2.556, 14.774], [-5.977, 0.384, 14.802], [-2.762, 5.132, 14.845], [-1.733, 2.521, 14.876], [-0.453, -0.052, 14.819], [-4.203, -3.254, 15.645], [-4.599, 3.057, 17.297], [-7.2, 0.492, 16.983], [-3.74, -1.147, 17.071], [-7.327, -2.883, 17.312], [-5.818, -1.191, 18.634], [-3.037, 1.137, 18.161], [-7.311, 3.165, 17.107], [-3.336, 5.237, 17.422], [-2.022, 3.569, 19.62], [-5.638, 1.417, 19.083], [-2.097, -1.106, 19.277], [-4.982, -3.734, 19.279], [-6.049, -1.366, 21.329], [-3.361, 1.312, 20.763], [-7.713, 2.204, 20.272], [-4.241, 4.642, 20.437], [-4.778, 2.654, 22.424], [-7.978, 0.234, 21.915], [-3.542, -1.19, 21.559], [-7.032, -3.76, 21.184], [-6.55, -2.917, 23.622], [-2.202, 0.484, 23.228], [-7.276, 2.707, 22.963], [-3.966, 5.094, 23.079]]}, "structure_relaxed_in_r2scan": {"lattice_angstrom": [[-1.573, 8.172, 0.0], [-6.291, -5.448, 0.0], [1.139, 1.575, 40.573]], "species": ["Ga", "Ga", "Ga", "Ga", "Ga", "Ga", "Ga", "Ga", "Ga", "Ga", "Ga", "Ga", "Ga", "Ga", "Ga", "Ga", "N", "N", "N", "N", "N", "N", "N", "Ga", "Ga", "Ga", "Ga", "Ga", "Ga", "Ga", "N", "N", "N", "N", "N", "N", "N", "Al", "Al", "Al", "Al", "Al", "Al", "Al", "N", "N", "N", "N", "N", "N", "N", "Ga", "Ga", "Ga", "Ga", "Ga", "Ga", "Ga", "N", "N", "N", "N", "N", "N", "N", "Al", "Al", "Al", "Al", "Al", "Al", "Al", "N", "N", "N", "N", "N", "N", "N", "Ga", "Ga", "Ga", "Ga", "Ga", "Ga", "Ga", "N", "N", "N", "N", "N", "N", "N", "Al", "Al", "Al", "Al", "Al", "Al", "Al", "N", "N", "N", "N", "N", "N", "N", "Ga", "Ga", "Ga", "Ga", "Ga", "Ga", "Ga", "N", "N", "N", "N", "N", "N", "N", "Al", "Al", "Al", "Al", "Al", "Al", "Al", "N", "N", "N", "N", "N", "N", "N", "Ga", "Ga", "Ga", "Ga", "Ga", "Ga", "Ga", "Ga", "Ga", "Ga", "Ga", "Ga", "Ga", "Ga", "Ga", "Ga", "Ga", "Ga", "Ga", "Ga", "Ga", "Ga", "Ga", "Ga", "Ga", "Ga", "Ga", "Ga", "Ga", "Ga", "Ga", "Ga", "Ga", "Ga", "Ga", "Ga", "Ga", "Ga", "Ga", "Ga", "Ga", "Ga", "Ga", "Ga"], "cartesian_positions_angstrom": [[-3.772, 1.406, -16.282], [-7.041, 2.947, -15.929], [-3.451, 5.261, -15.977], [-1.288, 3.611, -16.209], [-5.621, -0.346, -15.706], [-4.45, -2.817, -15.426], [-3.634, 1.626, -13.847], [-2.43, 4.077, -13.882], [-6.536, 1.57, -13.913], [-4.991, 3.238, -12.493], [-6.084, -0.464, -12.519], [-1.152, 2.461, -12.494], [-0.195, 0.15, -12.439], [-4.663, -2.668, -12.434], [-3.105, -0.287, -12.438], [-3.382, 5.755, -12.418], [-4.735, 2.782, -10.563], [-6.277, -0.023, -10.569], [-1.553, 2.718, -10.543], [-0.012, 0.009, -10.469], [-3.15, -0.0, -10.473], [-3.155, 5.48, -10.469], [-4.718, -2.714, -10.418], [-6.287, 1.807, -9.928], [-3.158, 1.842, -9.941], [-1.576, 4.541, -9.91], [-6.288, -3.627, -9.808], [-4.717, 4.56, -9.803], [-4.721, -0.897, -9.813], [-1.575, -0.888, -9.797], [-6.287, 1.816, -7.926], [-3.149, 1.831, -7.93], [-1.571, 4.547, -7.916], [-6.293, -3.625, -7.857], [-4.716, 4.546, -7.854], [-4.719, -0.895, -7.86], [-1.573, -0.898, -7.85], [-1.583, 2.734, -7.33], [-4.718, 2.72, -7.331], [-6.298, 0.01, -7.326], [-3.146, 0.024, -7.317], [-7.852, 2.726, -7.315], [-3.137, 5.451, -7.311], [-4.719, -2.714, -7.301], [-4.718, -2.718, -5.409], [-6.295, 0.005, -5.425], [-3.145, 0.011, -5.419], [-4.72, 2.723, -5.428], [0.006, 0.002, -5.418], [-1.577, 2.73, -5.428], [-3.142, 5.45, -5.416], [-6.294, -3.628, -4.765], [-1.572, 4.542, -4.761], [-4.719, -0.899, -4.764], [-6.289, 1.818, -4.76], [-1.572, -0.903, -4.765], [-3.146, 1.823, -4.761], [-4.717, 4.54, -4.764], [-6.291, -3.632, -2.798], [-1.573, 4.54, -2.798], [-4.718, -0.908, -2.798], [-6.291, 1.816, -2.798], [-1.573, -0.908, -2.798], [-3.145, 1.816, -2.798], [-4.718, 4.54, -2.798], [-4.718, -2.724, -2.226], [-6.291, 0.0, -2.226], [-3.145, 0.0, -2.226], [-4.718, 2.724, -2.226], [0.0, 0.0, -2.226], [-1.573, 2.724, -2.226], [-3.145, 5.448, -2.226], [-4.718, -2.724, -0.334], [-6.291, 0.0, -0.334], [-3.145, 0.0, -0.334], [-4.718, 2.724, -0.334], [0.0, 0.0, -0.334], [-1.573, 2.724, -0.334], [-3.145, 5.448, -0.334], [-6.291, -3.632, 0.334], [-1.573, 4.54, 0.334], [-4.718, -0.908, 0.334], [-6.291, 1.816, 0.334], [-1.573, -0.908, 0.334], [-3.145, 1.816, 0.334], [-4.718, 4.54, 0.334], [-6.291, -3.632, 2.3], [-1.573, 4.54, 2.3], [-4.718, -0.908, 2.3], [-6.291, 1.816, 2.3], [-1.573, -0.908, 2.3], [-3.145, 1.816, 2.3], [-4.718, 4.54, 2.3], [-4.718, -2.724, 2.872], [-6.291, 0.0, 2.872], [-3.145, 0.0, 2.872], [-4.718, 2.724, 2.872], [0.0, 0.0, 2.872], [-1.573, 2.724, 2.872], [-3.145, 5.448, 2.872], [-4.717, -2.726, 4.762], [-6.289, -0.001, 4.762], [-3.144, -0.0, 4.771], [-4.715, 2.722, 4.772], [-0.0, -0.002, 4.762], [-1.572, 2.72, 4.772], [-3.144, 5.446, 4.762], [-6.285, -3.637, 5.428], [-1.571, 4.542, 5.426], [-4.721, -0.912, 5.427], [-6.294, 1.814, 5.426], [-1.569, -0.913, 5.428], [-3.144, 1.814, 5.436], [-4.716, 4.544, 5.428], [-6.297, 1.816, 7.382], [-1.568, -0.922, 7.386], [-1.564, 4.542, 7.382], [-4.721, -0.916, 7.384], [-4.716, 4.546, 7.386], [-6.28, -3.64, 7.386], [-3.143, 1.811, 7.427], [-1.537, 2.737, 7.945], [-1.579, 8.165, 7.983], [-4.715, -2.726, 7.986], [-3.143, -0.042, 7.947], [-4.747, 2.74, 7.943], [-6.285, 0.004, 7.977], [-3.136, 5.436, 7.983], [-1.587, 8.161, 9.863], [-4.715, -2.726, 9.868], [-3.139, -0.032, 9.859], [-1.545, 2.731, 9.853], [-4.738, 2.736, 9.85], [-6.28, 0.008, 9.853], [-3.131, 5.427, 9.868], [-3.143, 1.813, 10.153], [-6.276, -3.656, 10.6], [-4.737, -0.911, 10.604], [-1.557, -0.934, 10.604], [-4.711, 4.552, 10.595], [-6.305, 1.807, 10.603], [-1.552, 4.551, 10.6], [-6.419, 2.153, 13.034], [-4.632, -1.104, 13.111], [-1.09, 4.397, 13.032], [-1.954, -1.312, 13.048], [-4.929, 4.572, 13.111], [-6.132, -3.564, 13.092], [-3.197, 0.144, 14.948], [-4.392, 2.553, 14.72], [-5.993, 0.327, 14.801], [-2.729, 5.078, 14.91], [-1.764, 2.472, 14.81], [-0.479, -0.086, 14.798], [-4.566, -3.12, 15.588], [-4.733, 3.134, 17.183], [-7.224, 0.441, 16.955], [-3.54, -1.145, 17.132], [-7.348, -2.975, 17.234], [-5.752, -1.329, 18.54], [-3.164, 1.236, 18.165], [-7.394, 3.117, 17.127], [-3.328, 5.19, 17.589], [-2.045, 3.507, 19.472], [-5.775, 1.398, 18.989], [-2.172, -1.051, 19.439], [-4.853, -3.903, 19.318], [-6.089, -1.314, 21.149], [-3.388, 1.331, 20.761], [-7.742, 2.185, 20.36], [-4.163, 4.637, 20.52], [-4.733, 2.71, 22.444], [-7.763, 0.297, 22.116], [-3.627, -1.254, 21.698], [-7.08, -3.745, 21.196], [-6.454, -2.696, 23.508], [-2.326, 0.592, 23.208], [-7.233, 2.844, 22.999], [-3.782, 5.113, 23.148]]}}], "notes_on_the_results": {"notes": ["in cell 1 the thin contact has sheared, changed its structure or lost its order, as most atoms in its middle have left its crystal's sites, and the interface energy includes what that gained"]}, "run_times": ["structure search with the learned potential PET-MAD (179 atoms): 1,047 s on 16 vCPUs (AMD EPYC).", "r²SCAN relaxation of a contact's cell in our DFT code (179 atoms): 213 s on 16 vCPUs (AMD EPYC).", "r²SCAN single point of a contact's cell in our DFT code (179 atoms): 86 s on 32 vCPUs (AMD EPYC).", "r²SCAN single point of the bulk semiconductor in our DFT code (4 atoms): 4 s on 16 vCPUs (AMD EPYC).", "r²SCAN single points of the bulk references in our DFT code (4 atoms): 5 s on 8 vCPUs (AMD EPYC).", "r²SCAN single points of the bulk references in our DFT code, 3 runs (1 to 4 atoms): 4 to 7 s each on 16 vCPUs (AMD EPYC)."]}